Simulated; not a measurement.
{"formula": "EuSbO4", "space_group": "P2_1/c", "property": "band gap", "method": {"name": "HSE06, without phonons or spin–orbit coupling", "program": "dft", "known_error": "We have no test on trivalent europium, whose empty 4f level may set the gap, and in our tests on three chalcogenides of divalent europium, whose gaps start from 4f levels, HSE06 was 1 to 1.5 eV narrower than the measured gap."}, "notes": ["The least direct gap is taken within one spin.", "HSE06's band edges were sought on its k-mesh, at points where the ground state's bands lie at or near their edges, and where its own levels pointed to a narrower gap. So a place that symmetry doesn't fix is usually taken from those bands, and is only rough.", "Spin–orbit coupling, which is left out, splits a partly filled f shell, and may change this gap markedly.", "Coordinates of k are in the reciprocal axes of the conventional cell.", "The remaining notes are on the crystal's structure and ground state.", "r²SCAN puts Eu's filled 4f levels too high, which narrows the gap of a compound of divalent Eu or closes it, and its volume can be 5% too small. It also binds trivalent Eu too weakly, by about 0.6 eV for each Eu atom beyond its usual error, in our test against measurement.", "r²SCAN can choose the wrong magnetic order, or give one to a crystal that really has none."], "caution": "The crystal's structure or ground state is in some doubt; see the notes after the results.", "structure": {"cell": {"a": 7.652, "b": 5.416, "c": 7.578, "beta": 99.72}, "sites": [["Eu", "4e", 0.1444, 0.228, 0.3958], ["Sb", "4e", 0.3371, 0.7316, 0.1959], ["O", "4e", 0.12, 0.519, 0.1708], ["O", "4e", 0.1683, 0.5006, 0.6274], ["O", "4e", 0.331, 0.6334, 0.9418], ["O", "4e", 0.4393, 0.0878, 0.8036]], "relaxed_in": "r²SCAN", "starting_structure": "a calculated one from the Materials Project"}, "values": {"band_gap_eV": 3.54, "gap_type": "indirect", "valence_top_at": "near k = (0.32, 0, −0.02)", "conduction_bottom_at": "near k = (0.5, 0.24, 0)", "least_direct_gap_eV": 3.58, "least_direct_gap_at": "near k = (0.32, 0, −0.02)", "band_gap_with_spin_orbit_eV": null}, "ground_state": {"method": "r²SCAN", "program": "dft", "energy_above_hull_meV_per_atom": 0, "band_gap_eV": 0.54, "band_gap_with_spin_orbit_eV": 0.51, "magnetic_order": "ferromagnetic", "kind_of_order_is_decided_in_this_method": false}, "notes_on_the_results": {"notes": ["Both edges belong to the majority spin.", "HSE06 with spin–orbit coupling isn't set up here for magnets. The change that the coupling makes in r²SCAN would leave a gap of 3.51 eV, but what it does to this partly filled shell there needn't hold in HSE06.", "The remaining notes are on the crystal's structure and ground state.", "Its Eu has a moment of about 6 μB, which marks it as trivalent, or nearly so. The real trivalent ion has no moment in its ground state, since its orbital moment, which is left out here, cancels its spin. r²SCAN also puts its one empty majority-spin 4f level at or just above the Fermi level, which closes any real gap or makes it far too narrow.", "The magnetic order is undecided, since the lowest states are too close to rank with confidence."]}, "run_times": {"this_property": ["HSE06 single point with band energies (24 atoms, 24 k-points, bands at 8 k-points, spin-polarised): 1.8 min on 16 vCPUs (AMD EPYC)."]}}